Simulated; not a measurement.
{"formula": "Mg8NiAu2", "space_group": "C2/m", "property": "plasma frequency and Fermi velocity", "method": {"name": "r²SCAN", "program": "The DFT code and BoltzTraP2 26.3.1", "known_error": "In our tests on 28 metals, its plasma frequencies missed the measured ones by 13% in the median and were mostly too high, most of all in the magnets Fe and FeSn, at 1.7 and 2.6 times the measured."}, "notes": ["BoltzTraP2 interpolated the bands from 6344 irreducible k-points. The sums over the Fermi surface are at 300 K, without spin–orbit coupling. The plasma frequency is Drude's, unscreened. All electrons are taken to have one mean free path λ, which isn't calculated. Correlations that make electrons heavier are left out."], "structure": {"cell": {"a": 15.228, "b": 4.582, "c": 6.438, "beta": 112.48}, "sites": [["Mg", "4i", 0.1008, 0, 0.4288], ["Mg", "4i", 0.1591, 0, 0.9337], ["Mg", "4i", 0.3096, 0, 0.7342], ["Mg", "4i", 0.4797, 0, 0.2137], ["Ni", "2a", 0, 0, 0], ["Au", "4i", 0.3205, 0, 0.3192]], "relaxed_in": "r²SCAN", "starting_structure": "a calculated one from the Alexandria database"}, "values": {"plasma_frequency_eV": 5.9, "rms_fermi_velocity_1e5_m_per_s": 8.47, "resistivity_times_mean_free_path_1e-16_ohm_m2": 12.6, "lowest_plasma_frequency_eV": 5.11, "highest_plasma_frequency_eV": 6.27, "resistivity_times_mean_free_path_along_best_axis_1e-16_ohm_m2": 11.3, "resistivity_times_mean_free_path_along_worst_axis_1e-16_ohm_m2": 15.7}, "ground_state": {"method": "r²SCAN", "program": "dft", "energy_above_hull_meV_per_atom": 54, "magnetic_order": "none"}, "notes_on_the_results": {"notes": ["The plasma frequency is 6.27 eV along b, 6.23 at 10° from c and 5.11 at 10° from the normal to the bc plane, with a root mean square of 5.90. On their own k-mesh, these sums have 0.35 states per eV and atom at the Fermi level.", "The resistivity times λ is 11.3 × 10⁻¹⁶ Ω m² along b, 11.6 at 5° from c and 15.7 at 5° from the normal to the bc plane, with a harmonic mean of 12.6."]}, "run_times": {"this_property": ["r²SCAN single point with band energies, 13 runs (11 atoms, 243 k-points): from 8 s (bands at 320 k-points) to 47 s (bands at 1,035 k-points) on 16 vCPUs, summing to 4.5 min.", "BoltzTraP2, band interpolation and Boltzmann transport, 4 runs (11 atoms, 7 bands): from 10 s (112 irreducible k-points) to 25 s (2,071 irreducible k-points) on 4 vCPUs (AMD EPYC), summing to 61 s.", "BoltzTraP2, band interpolation and Boltzmann transport (11 atoms, 7 bands, 6,344 irreducible k-points): 1.9 min on 32 vCPUs (AMD EPYC).", "Together these used 2.3 vCPU-hours."]}}